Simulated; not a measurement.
{"formula": "BaCuScS3", "space_group": "Cmcm", "property": "point defect", "of": {"defect": "Zr on Sc's site"}, "method": {"name": "r²SCAN supercell at one k-point, searched from several starting structures in PBEsol, corrected for its size, and set against HSE06's band edges", "program": "VASP 6.6.1, with our DFT code for the band edges and the permittivity, and pydefect 0.10.1 for the correction", "known_error": "Twenty donors' levels were 0.15 eV from measured ones on average, but the seven deeper than 0.1 eV were 0.4 off and the worst 1.4; formation energies were 0.5 eV off for Schottky and Frenkel pairs, nearly all in halides, and a like calculation of neutral oxygen vacancies was 0.8 eV off."}, "notes": ["Charges from +1 to −1 were calculated, in a supercell of 60 atoms whose images lie 9.8 Å apart. There, at one mean-value k-point, away from Γ, VASP relaxed ten defect structures with PBEsol, and then, with r²SCAN, the best at each charge that the defect held. A relaxation stops, often at its first step in the second functional, once it is predicted to gain under 4 meV more in the first or 8 meV in the second, and that gain is counted. One that runs out of steps may have up to 50 meV left. The size correction (after Kumagai and Oba) uses a static permittivity of 13.6 to 19.8 by axis.", "The remaining notes are on the crystal's structure and ground state.", "r²SCAN puts Cu's and Ag's filled d levels too high, so such a compound's gap is typically 0.6 to 1.1 eV too narrow, and can close."], "caution": "Some of these results are doubtful; see the notes after them.", "structure": {"cell": {"a": 3.894, "b": 13.446, "c": 9.804}, "sites": [["Ba", "4c", 0, 0.256, 0.25], ["Cu", "4c", 0, 0.5329, 0.25], ["Sc", "4a", 0, 0, 0], ["S", "4c", 0, 0.9375, 0.25], ["S", "8f", 0, 0.3732, 0.5544]], "relaxed_in": "r²SCAN", "starting_structure": "a calculated one from the Materials Project"}, "values": {"host_band_gap_eV": 1.77, "stable_charges": [1, 0], "further_charges_may_be_stable": true, "transition_levels": [{"charges": "+1/0", "above_valence_band_eV": null, "below_conduction_band_eV": null}], "formation_energy_with_fermi_level_at_valence_band_top_eV": {"+1": -1.07, "0": null, "-1": 2.77}, "formation_energy_with_fermi_level_in_mid_gap_eV": -0.19, "growth_for_these_energies": {"favours_the_defect": "most", "chemical_potentials_from_elements_at_0_K_eV": {"Zr": -3.77, "Sc": -4.44}, "in_equilibrium_with": ["elemental Cu", "solid BaZrS₃ from the Materials Project"]}, "unpaired_electrons": {"+1": 0, "0": 1}}, "ground_state": {"method": "r²SCAN", "program": "our DFT code", "energy_above_hull_meV_per_atom": 0, "magnetic_order": "none"}, "notes_on_the_results": {"notes": ["Aligned by the mean electrostatic potential, HSE06's valence-band top lies 0.56 eV below r²SCAN's, and its conduction-band bottom 0.15 eV above r²SCAN's, whose gap is 1.06 eV with the supercell's settings. Unless it is said below, a deep level stays put while those edges move, so its depth changes by that edge's shift.", "It isn't known whether the defect can turn negative.", "At a charge of +1, it has 6 S at 2.59 to 2.62 Å and 4 Cu at 3.13 Å, where Sc had 6 S at 2.59 to 2.64 Å and 4 Cu at 3.16 Å. At a charge of 0 the defect has the localised electron. 50% of its orbital is on one Zr, with 16% in all on two Sc nearby. The Zr's 6 bonds to S, of 2.59 to 2.62 Å, lengthen by between 0.00 and 0.05 Å.", "The following capture's numbers are only for information, and aren't settled, since the energy of one of its two charges isn't. At a charge of 0 the defect can capture a hole from the valence-band top, which frees 1.54 eV. The atoms then move, by 1.6 amu^½ Å in mass-weighted distance, and give 0.28 eV to phonons, so the emission peaks at 1.26 eV. Of that relaxation, 0.15 eV is the correction for the cell's size, mostly for the ions' polarisation beyond it. The motion and its forces are only those within the cell. By the forces that set off that motion, the phonons' mean energy is 31 meV, and so the Huang–Rhys factor is 8.9. That makes the band 0.22 eV wide at half its height in the cold, and 0.30 eV at 300 K. The two states' parabolas cross 1.4 eV up, which is the classical barrier to capture without light. Any error in HSE06's gap passes into these energies.", "Where Zr has a partly filled d or f shell, its levels are less sure, since r²SCAN misplaces such a shell. At a charge of −1 the extra electrons spread widely from each of the search's usual starting structures that settled in PBEsol, whose conduction band lies too low. So four distorted starting structures were relaxed again at a k-point where that band lies 0.35 eV higher. None gave a settled structure with those electrons localised in the gap. A DX centre isn't ruled out.", "At a charge of 0 the electron is loosely trapped. In our tests such ones came out up to 1.1 eV deeper than in HSE06, so that charge's energy and levels aren't settled.", "These numbers aren't settled, and are only for information. With the Fermi level at the valence-band top, the formation energy came out at 0.47 eV at a charge of 0. A localised carrier's energy is from an orbital of the distorted cell without it, and moves with its band edge from r²SCAN to HSE06. Counted from the valence-band top, the runs put the level (+1/0) at 1.54 eV.", "With the Fermi level less than 1.07 eV above the valence-band top its energy is below zero, so it would form until it had pushed the Fermi level back.", "At a charge of −1, where it isn't stable, the last carriers may be the band's own, which only so small a cell holds near the defect. Only the nearest neighbours are listed, so longer bonds may be left out."]}, "run_times": {"this_property": ["Our DFT code, r²SCAN single point (12 atoms, 48 k-points): 8 s on 4 vCPUs (AMD EPYC).", "Our DFT code, HSE06 single point with band energies (12 atoms, 81 k-points, bands at 1 k-point): 2.0 min on 16 vCPUs (AMD EPYC).", "Our DFT code, r²SCAN single point with band energies (12 atoms, 96 k-points, bands at 4 k-points): 14 s on 4 vCPUs (AMD EPYC).", "Our DFT code, r²SCAN DFPT Γ-point phonons, permittivity and Born charges with their ground state (12 atoms, 96 k-points, further k-points of its own for the field's response): 51 s on 16 vCPUs (AMD EPYC).", "pydefect, finite-size charge corrections, 18 runs: 2 to 4 s each on 4 vCPUs, summing to 46 s.", "Its runs, timed or not, include those on the perfect crystal, and any on an element, but not those behind its hull of competing phases."]}}